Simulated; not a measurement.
{"formula": "Hf4ZnC3", "space_group": "P6_3/mmc", "property": "plasma frequency and Fermi velocity", "method": {"name": "r²SCAN", "program": "The DFT code and BoltzTraP2 26.3.1", "known_error": "In our tests on 28 metals, its plasma frequencies missed the measured ones by 13% in the median and were mostly too high, most of all in the magnets Fe and FeSn, at 1.7 and 2.6 times the measured."}, "notes": ["BoltzTraP2 interpolated the bands from 588 irreducible k-points. The sums over the Fermi surface are at 300 K, without spin–orbit coupling. The plasma frequency is Drude's, unscreened. All electrons are taken to have one mean free path λ, which isn't calculated. Correlations that make electrons heavier are left out."], "structure": {"cell": {"a": 3.285, "c": 24.739}, "sites": [["Hf", "4e", 0, 0, 0.158], ["Hf", "4f", "1/3", "2/3", 0.0525], ["Zn", "2c", "1/3", "2/3", 0.25], ["C", "2a", 0, 0, 0], ["C", "4f", "1/3", "2/3", 0.6106]], "relaxed_in": "r²SCAN", "starting_structure": "a calculated one from the Open Quantum Materials Database"}, "values": {"plasma_frequency_eV": 3.42, "rms_fermi_velocity_1e5_m_per_s": 5.69, "resistivity_times_mean_free_path_1e-16_ohm_m2": 24.3, "lowest_plasma_frequency_eV": 1.92, "highest_plasma_frequency_eV": 3.97, "resistivity_times_mean_free_path_along_best_axis_1e-16_ohm_m2": 18.5, "resistivity_times_mean_free_path_along_worst_axis_1e-16_ohm_m2": 66.9}, "ground_state": {"method": "r²SCAN", "program": "dft", "energy_above_hull_meV_per_atom": 37, "magnetic_order": "none"}, "notes_on_the_results": {"notes": ["The plasma frequency is 3.97 eV in the ab plane and 1.92 along c, with a root mean square of 3.42. On their own k-mesh, these sums have 0.20 states per eV and atom at the Fermi level.", "The resistivity times λ is 18.5 × 10⁻¹⁶ Ω m² in the ab plane and 66.9 along c, with a harmonic mean of 24.3."]}, "run_times": {"this_property": ["r²SCAN single point with band energies, 7 runs (16 atoms, 288 k-points): from 11 s (bands at 48 k-points) to 37 s (bands at 320 k-points) on 16 vCPUs, summing to 3.1 min.", "BoltzTraP2, band interpolation and Boltzmann transport, 4 runs (16 atoms): from 4 s (6 bands, 48 irreducible k-points) to 11 s (7 bands, 588 irreducible k-points) on 4 vCPUs (AMD EPYC), summing to 28 s.", "Together these used 52 vCPU-minutes."]}}